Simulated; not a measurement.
{"formula": "PdSeO3", "space_group": "P2_1/m", "property": "point defect", "of": {"defect": "Er on Pd's site"}, "method": {"name": "HSE06 supercell at one k-point, with the atoms held where r²SCAN+rVV10 left them after a search in PBEsol, and corrected for its size, with the 4f electrons of Er held in the core, as many as Er³⁺ has", "program": "VASP 6.6.1, with our DFT code for the band gap and the permittivities, and pydefect 0.10.1 for the correction", "known_error": "This sort of defect wasn't checked systematically, but donors' levels deeper than 0.1 eV were 0.3 eV from measured ones on average, and anion vacancies' 0.5 eV; any level at which the 4f shell of Er gains or loses an electron is missing, and so is any charge that needs one."}, "notes": ["Charges from +1 to −1 were calculated, in a supercell of 60 atoms whose images lie 9.9 Å apart. There, at one mean-value k-point, away from Γ, VASP relaxed ten defect structures with PBEsol, and then, with r²SCAN+rVV10, the best at each charge that the defect held. A relaxation stops, often at its first step in the second functional, once it is predicted to gain under 4 meV more in the first or 8 meV in the second, and that gain is counted. One that runs out of steps may have up to 50 meV left. The size correction (after Kumagai and Oba) uses a static permittivity of 5.1 to 7.5 by axis.", "The remaining notes are on the crystal's structure and ground state.", "In our tests on compounds of Rh, Ir, Pd, Pt or Au with oxygen or a halogen, the gap in r²SCAN+rVV10 was typically 30 to 50% narrower than HSE06's, which may itself be too wide."], "caution": "Some of these results are doubtful; see the notes after them.", "structure": {"cell": {"a": 3.87, "b": 6.385, "c": 6.112, "beta": 96.4}, "sites": [["Pd", "2a", 0, 0, 0], ["Se", "2e", 0.4376, 0.25, 0.6696], ["O", "2e", 0.2926, 0.25, 0.9411], ["O", "4f", 0.2966, 0.5395, 0.2901]], "relaxed_in": "r²SCAN+rVV10", "starting_structure": "a measured one from the Crystallography Open Database"}, "values": {"stable_charges": null, "transition_levels": null}, "ground_state": {"method": "r²SCAN+rVV10", "program": "our DFT code", "energy_above_hull_meV_per_atom": 5, "magnetic_order": "none"}, "notes_on_the_results": {"notes": ["VASP then ran HSE06 on two of the defect's structures and on the perfect cell, with the atoms held. Those are the states that were stable in r²SCAN or might become so, and the hybrid hasn't tested any other charge. The valence-band top is the perfect cell's highest level, moved by r²SCAN's step from its k-point to the true top, and the gap of 2.8 eV is HSE06's by our DFT code.", "Its levels in HSE06 aren't settled, since not every run finished soundly.", "Counting from the valence-band top, the study from r²SCAN+rVV10's energies, in the same gap, has (+1/0) at 1.70 eV.", "These further numbers aren't settled. HSE06 has only a state at a charge of +1, and so no level."]}, "run_times": {"this_property": ["Our DFT code, r²SCAN single point, 2 runs (10 atoms): 4 s (60 k-points) and 9 s (240 k-points) on 4 vCPUs (Intel Xeon 6975P-C).", "Our DFT code, r²SCAN single point with band energies, 4 runs (10 atoms): from 6 s (60 k-points, bands at 29 k-points) to 31 s (60 k-points, bands at 144 k-points) on 4 vCPUs (Intel Xeon), summing to 61 s.", "Our DFT code, HSE06 single point with band energies (10 atoms, 112 k-points, bands at 3 k-points): 76 s on 16 vCPUs (AMD EPYC).", "Our DFT code, r²SCAN DFPT Γ-point phonons, permittivity and Born charges with their ground state (10 atoms, 108 k-points, further k-points of its own for the field's response): 64 s on 4 vCPUs (AMD EPYC 9R45).", "pydefect, finite-size charge corrections, 9 runs: 2 to 3 s each on 4 vCPUs, summing to 22 s.", "Its runs, timed or not, include those on the perfect crystal, and the semilocal search for the defect's structures."]}}